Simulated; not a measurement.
{"formula": "CaC2", "space_group": "I4/mmm", "property": "band gap", "method": {"name": "HSE06, without phonons or spin–orbit coupling, but for the values that name the coupling", "program": "dft", "known_error": "In our tests on 150 semiconductors to which it gave 1 to 4 eV, HSE06 missed the measured gap by 0.3 eV on average, and was up to about 1 eV too narrow in ionic ones."}, "notes": ["Coordinates of k are in the reciprocal axes of the conventional cell."], "values": {"band_gap_eV": 2.61, "gap_type": "indirect", "valence_top_at": "zone-boundary point k = (0, 0, 1)", "conduction_bottom_at": "zone-boundary point k = (0.5, 0.5, 0)", "least_direct_gap_eV": 3.75, "least_direct_gap_at": "zone-boundary point k = (0.5, 0.5, 0)", "band_gap_with_spin_orbit_eV": 2.61}, "structure": {"cell": {"a": 3.867, "c": 6.392}, "sites": [["Ca", "2a", 0, 0, 0], ["C", "4e", 0, 0, 0.4021]], "relaxed_in": "r²SCAN", "starting_structure": "a calculated one from the Materials Project"}, "ground_state": {"method": "r²SCAN", "program": "dft", "energy_above_hull_meV_per_atom": 94, "band_gap_eV": 1.66, "magnetic_order": "none"}, "notes_on_the_results": {"notes": ["Spin–orbit coupling doesn't change the gap in r²SCAN on this structure, and so is taken not to change HSE06's."]}, "run_times": {"this_property": ["HSE06 single point with band energies (3 atoms, 6×6×6 k-mesh, bands at 3 k-points): 8 s on 16 vCPUs (AMD EPYC).", "r²SCAN+SOC single point with band energies (3 atoms, 200 k-points, with a search for the band edges): 9 s on 4 vCPUs (AMD EPYC).", "Together these used 2.7 vCPU-minutes.", "Of these, the runs added for a study of the band edges with spin–orbit coupling used 36 vCPU-seconds."]}}